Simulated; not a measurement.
{"formula": "Li4TiF7", "space_group": "Imm2", "property": "magnetic ordering temperature, exchange couplings and magnons", "method": {"name": "r²SCAN+U (U = 1.4 eV on Ti) fit to collinear orders' energies, with a classical Monte Carlo", "program": "The DFT code and UppASD 6.0.2", "known_error": "On oxides and fluorides with a U it was mostly too low, and came within a quarter of the measured ordering temperature for 7 of 9 in our first test but only 1 of 11 in a second, where it gave 0.1 to 2 times the measured one, and it was far too high for a ferromagnetic iodide."}, "notes": ["These values belong to the calculated collinear order, which may well not be the real one, and another order would have others.", "The couplings are from the energies of collinear orders, with the relaxed crystal held. 8 runs were made, in cells of up to 24 atoms. The k-meshes have 32 to 36 points.", "The remaining notes are on the crystal's structure and ground state.", "In our tests on five chlorides and bromides, the gap in r²SCAN with a U was up to 1.5 eV too narrow. We have tested no fluoride, whose gap may be several eV too narrow.", "r²SCAN+U can choose the wrong magnetic order, or give one to a crystal that really has none.", "A U can give moments to a compound with one d electron that really has none, as it does the metal SrVO₃, and VO₂, whose ions really pair.", "With a U, an order of the d orbitals can distort a crystal far more than it really does."], "caution": "The crystal's structure or ground state is in some doubt; see the notes after the results.", "structure": {"cell": {"a": 5.836, "b": 5.923, "c": 8.374}, "sites": [["Li", "4c", 0.2524, 0, 0], ["Li", "4d", 0, 0.2493, 0.2532], ["Ti", "2a", 0, 0, 0.6275], ["F", "2a", 0, 0, 0.3859], ["F", "2a", 0, 0, 0.8686], ["F", "2b", 0, 0.5, 0.3736], ["F", "8e", 0.2354, 0.2419, 0.627]], "relaxed_in": "r²SCAN+U (U = 1.4 eV on Ti)", "starting_structure": "a calculated one, made by putting other elements into a structure from the Materials Project or the Crystallography Open Database and relaxing it with the learned potential PET-OMat"}, "values": {"curie_temperature_K": null}, "ground_state": {"method": "r²SCAN+U", "program": "dft", "energy_above_hull_meV_per_atom": 27, "magnetic_order": "ferromagnetic", "kind_of_order_is_decided_in_this_method": false}, "notes_on_the_results": {"notes": ["They are fitted to E = −Σ J e·e over pairs of unit vectors, so a positive J favours parallel spins. There are 4 couplings, out to 8.3 Å, which take in those of longer bonds. They have as many terms as there are energies, so nothing tests the fit. The spins are Ti 1.0 μB, by the orders' net moments.", "No coupling reaches 0.01 meV, so its spins are as good as free, and there are no values.", "The remaining notes are on the crystal's structure and ground state.", "The crystal's relaxation began in space group F-43m with 12 atoms in the primitive cell, and didn't keep that symmetry.", "The magnetic order is undecided, since the lowest states are too close to rank with confidence.", "The gap depends on the order: in r²SCAN+U and on the same k-points, another state, with opposed spins and no net moment, has a gap that is 0.06 eV wider."]}, "run_times": {"this_property": ["r²SCAN+U single point, 8 runs (24 atoms, spin-polarised): from 34 s to 49 s (both of those: 36 k-points) on 4 vCPUs (Intel Xeon), summing to 5.7 min."]}}